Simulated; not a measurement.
{"formula": "ZrTi5C6", "space_group": "C2/m", "property": "relaxed structure and formation energy", "method": {"name": "r²SCAN", "program": "dft", "known_error": "On alloys and other crystals with few anions or none in our tests, it missed measured formation enthalpies by 0.05 eV per atom and volumes by 1.5% on average. Its competing phases and elements may have used one too. Put on one zero, their energies agreed within 0.13 meV per atom in nine of ten, but about one magnetic run in fifty ended in another state."}, "notes": ["A learned potential took the relaxation's first steps, and DFT finished it. No distortion of lower symmetry was looked for, except any that an order of spins or orbitals brings, so the crystal may be unstable against one.", "The hull is built from a list of measured and predicted phases of these elements, in the same method. Most of those were relaxed by a learned potential and then loosely by DFT, which in a few left the potential's cell as it was.", "In our tests the cohesive energies of 22 transition metals missed by 0.4 eV per atom on average, and a compound carries its elements' errors in proportion.", "The states at the Fermi level are averaged over about 0.1 eV.", "A label such as Ti1 counts that element's sites, in the structure's order.", "Our list of phases has no other structure of this formula, so none was compared."], "structure": {"cell": {"a": 5.391, "b": 9.336, "c": 5.389, "beta": 109.48}, "sites": [["Zr", "2a", 0, 0, 0], ["Ti", "2d", 0, 0.5, 0.5], ["Ti", "4g", 0, 0.3334, 0], ["Ti", "4h", 0, 0.1674, 0.5], ["C", "4i", 0.2571, 0, 0.745], ["C", "8j", 0.2437, 0.329, 0.744]], "relaxed_in": "r²SCAN", "before_relaxation": {"source": "a calculated one from the Alexandria database", "space_group": "C2/m", "cell": {"a": 5.404, "b": 9.349, "c": 5.402, "beta": 109.52}, "sites": [["Zr", "2a", 0, 0, 0], ["Ti", "2d", 0, 0.5, 0.5], ["Ti", "4g", 0, 0.3333, 0], ["Ti", "4h", 0, 0.1671, 0.5], ["C", "4i", 0.2573, 0, 0.7445], ["C", "8j", 0.2434, 0.3288, 0.7438]]}}, "values": {"formation_energy_eV_per_atom": -0.939, "energy_above_hull_meV_per_atom": 45, "cohesive_energy_eV_per_atom": 7.17, "band_gap_eV": 0.0, "states_at_fermi_level_per_eV_per_atom": 0.13, "unenhanced_sommerfeld_coefficient_mJ_per_K2_per_mol_of_atoms": 0.31, "density_g_per_cm3": 5.23, "volume_Å3_per_atom": 10.65, "magnetic_order": "none", "dimensions_of_bonding": 3, "is_polar": false, "nearest_neighbours_Å": {"Ti–C": 2.14, "Zr–C": 2.25}, "neighbours": {"Zr": "6 C (2 at 2.25 and 4 at 2.26 Å) and 12 Ti at 3.11 Å [ZrC₆ octahedron]", "Ti1": "6 C (2 at 2.15 and 4 at 2.20 Å), 10 Ti (6 at 3.11 and 4 at 3.12 Å) and 2 Zr at 3.11 Å [TiC₆ octahedron]", "Ti2": "6 C at 2.20 Å, 9 Ti at 3.11 Å and 3 Zr at 3.11 Å [TiC₆ octahedron]", "Ti3": "6 C (2 at 2.14, 2 at 2.20 and 2 at 2.21 Å), 10 Ti (7 at 3.11, 2 at 3.12 and 1 at 3.13 Å) and 2 Zr at 3.11 Å [TiC₆ octahedron]", "C1": "5 Ti (1 at 2.15, 2 at 2.20 and 2 at 2.21 Å) and 1 Zr at 2.25 Å", "C2": "5 Ti (1 at 2.14 and 4 at 2.20 Å) and 1 Zr at 2.26 Å"}, "lowest_mixture_of_other_formulas": [{"formula": "TiC", "space_group": "Fm-3m", "share_of_atoms": 0.833, "formation_energy_eV_per_atom": -0.98, "structure_is_from": "the Materials Project"}, {"formula": "ZrC", "space_group": "Fm-3m", "share_of_atoms": 0.167, "formation_energy_eV_per_atom": -1.003, "structure_is_from": "the Materials Project"}], "energy_above_that_mixture_meV_per_atom": 45}, "notes_on_the_results": {"notes": ["The formation energy is relative to ω-Zr (lower in r²SCAN than its usual form), ω-Ti (lower in r²SCAN than its usual form) and graphite.", "No lower state came from starting with parallel spins."]}, "run_times": {"relaxation_and_ground_state": ["The learned potential PET-MAD, first guess at the structure, which DFT may not use (12 atoms): 13 s on 4 vCPUs (Intel Xeon).", "r²SCAN single point, 5 runs (12 atoms): from 9 s (80 k-points, spin-polarised) to 24 s (294 k-points, spin-polarised, light settings) on 4 vCPUs, summing to 74 s.", "r²SCAN relaxation (12 atoms, 288 k-points, 5 steps): 12 s on 16 vCPUs (Intel Xeon).", "r²SCAN single point with band energies (12 atoms, 360 k-points, bands at 476 k-points): 10 s on 16 vCPUs (AMD EPYC).", "Together these used 12 vCPU-minutes."]}}